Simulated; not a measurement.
{"formula": "Zn2SnGeN4", "space_group": "Pmn2_1", "property": "Bader charges", "method": {"name": "r²SCAN, with Bader's analysis of the density", "program": "our DFT code", "known_error": "In our tests on over 100 crystals, our DFT code's and VASP's mean charges of an element differed by 0.01 e in the median, and by about 0.3 e at most, in perchlorates, where our DFT code's match a calculation with all the electrons."}, "notes": ["A Bader charge is not an oxidation state: in a salt it's usually smaller, and in an alloy it also counts how the atoms share the space.", "Our own script averages the atoms' charges, and gives any maximum of the density on a bond between two like atoms of a non-metal or metalloid to those atoms.", "The values leave out spin–orbit coupling."], "structure": {"cell": {"a": 6.487, "b": 5.702, "c": 5.335}, "sites": [["Zn", "4b", 0.2491, 0.1661, 0], ["Sn", "2a", 0, 0.341, 0.5004], ["Ge", "2a", 0, 0.6719, 0.0016], ["N", "2a", 0, 0.3608, 0.8885], ["N", "2a", 0, 0.674, 0.3506], ["N", "4b", 0.2339, 0.8284, 0.8833]], "relaxed_in": "r²SCAN", "starting_structure": "a calculated one from the Alexandria database"}, "values": {"mean_charges_e": {"Zn": 1.12, "Sn": 2.04, "Ge": 2.06, "N": -1.59}, "mean_basin_volumes_Å3": {"Zn": 10.8, "Sn": 13.5, "Ge": 8.8, "N": 13.7}}, "ground_state": {"method": "r²SCAN", "program": "our DFT code", "energy_above_hull_meV_per_atom": 11, "magnetic_order": "none"}, "notes_on_the_results": {"notes": ["The remaining notes are on the crystal's structure and ground state.", "At its size, the gap in r²SCAN is typically 20 to 40% too narrow, by our tests, and can be under half the real one."]}, "run_times": {"this_property": ["Our DFT code, r²SCAN single point with Bader charges (16 atoms, 200 k-points): 53 s on 4 vCPUs (AMD EPYC)."]}}